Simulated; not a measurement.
{"formula": "Si", "space_group": "Fd-3m", "property": "a dopant's or impurity's charge states, levels and formation energy", "of": {"defect": "F on Si's site"}, "series": ["Guests on Si's site in Si (Fd-3m)", "F on Si's site in different crystals"], "results": {"r²SCAN": {"method": {"name": "r²SCAN supercell at one k-point, searched from several starting structures in PBEsol, corrected for its size, and set against HSE06's band edges, with the energies of the states that are stable or nearly so from a larger supercell of 128 atoms at four k-points", "program": "VASP 6.6.1 for the supercells and the alignment of the band edges, and our DFT code for the host's permittivities, gap in HSE06 and competing phases, with our own scripts for the search, the relaxations and the size correction", "known_error": "As it's run here, against 16 measured levels of s and p elements on a site (12 in Si or Ge), this method was 0.09 eV off on average, or 7% of the gap (34% at worst), where guessing mid-gap is 31% off. That passed our mark. It gave no value for 2 more. The tests of the method as it's run here weren't blind: the calculation, and our rules for which values count, were refined after results on those cases had been seen, though nothing was fitted to them. Formation energies were checked only for 8 interstitial 3d metals in Si, and were 0.43 eV (16%) from measured ones on average, and mostly too low.", "formation_energies": "They are VASP's, all lowered by 0.01 eV, which is our DFT code's difference from it on single points at a charge of 0, each with its own elements. That is because VASP's PAW files here are lighter."}, "values": {"host_band_gap_in_HSE06_eV": 1.14, "stable_charges": [1, 0, -1], "transition_levels": [{"charges": "+1/0", "above_valence_band_eV": 0.48, "below_conduction_band_eV": 0.66}, {"charges": "0/-1", "above_valence_band_eV": 1.01, "below_conduction_band_eV": 0.13}], "formation_energy_with_fermi_level_at_valence_band_top_eV": {"+1": 3.58, "0": 4.07, "-1": 5.08, "-2": 6.52, "-3": 8.33}, "formation_energy_with_fermi_level_in_mid_gap_eV": 4.07, "growth_for_these_energies": {"favours_the_defect": "most", "chemical_potentials_from_elements_at_0_K_eV": {"F": -4.24, "Si": 0.0}, "in_equilibrium_with": ["solid SiF₄ from the Materials Project"]}, "unpaired_electrons": {"+1": 0, "0": 1, "-1": 0}}, "bader_charges": {"method": "Bader's partition of r²SCAN's density in our DFT code, on VASP's structures and spins, in units of e. They are usually much smaller than formal charges.", "doubt": "For this defect, or for many in silicon, our DFT code warned of the partition, or left some electrons in basins without a nucleus. So all these charges may be far off.", "by_the_cell's_charge": {"+1": {"guest": -0.93, "atom_that_it_replaces": 0.0, "nearest_neighbours": [{"element": "Si", "count": 1, "mean_charge": 0.57, "in_the_perfect_crystal": 0.0}]}, "0": {"guest": -0.94, "atom_that_it_replaces": 0.0, "nearest_neighbours": [{"element": "Si", "count": 1, "mean_charge": 0.64, "in_the_perfect_crystal": 0.0}]}, "−1": {"guest": -0.93, "atom_that_it_replaces": 0.0, "nearest_neighbours": [{"element": "Si", "count": 1, "mean_charge": 0.53, "in_the_perfect_crystal": 0.0}]}}}, "second_code": {"method": "Our DFT code repeated the stable states in r²SCAN as single points on VASP's structures and spins, with its own PAW files and its own energies of the elements. It then searched each for a lower electronic state, with the spin free and the atoms held. The structures, the band edges, any change in a larger supercell and any hydrogen-like estimate are taken from the first calculation, so those aren't checked.", "levels_above_valence_band": {"(+1/0)": {"VASP_eV": 0.48, "dft_eV": 0.47, "difference_as_percent_of_the_gap": -0.7}, "(0/−1)": {"VASP_eV": 1.01, "dft_eV": 1.0, "difference_as_percent_of_the_gap": -0.7}}, "formation_energy_from_the_elements_in_mid_gap": {"VASP_eV": -0.15, "dft_eV": -0.17, "difference_as_percent": -7.7}, "search_by_charge": {"+1": "It found no state more than 0.05 eV lower.", "0": "It found no state more than 0.05 eV lower.", "−1": "It found no state more than 0.05 eV lower."}}, "g0w0": {"method": "Our DFT code ran G₀W₀ from r²SCAN, without spin–orbit coupling, on the host's own cell, with a k-mesh of 5×5×5, and on the defect's closed shells, with the supercell's 54 sites and one k-point. A closed shell's quasiparticle gives the level with the atoms held, and our own code corrects that for the cell's size, taking its charge as a point. VASP's energy of the relaxation that follows is added where an electron leaves, and subtracted where one arrives. A level that takes several electrons at once is the mean of its steps. These levels weren't converged in the cell's size or checked against measurements, and a d or f level can depend strongly on the functional from which G₀W₀ starts.", "host's_gap_eV": 1.29, "levels": {"(+1/0)": {"r²SCAN's_level_as_percent_of_HSE06's_gap": 42, "G₀W₀'s_level_above_its_valence_band_eV": 0.61, "as_percent_of_its_gap": 47, "steps": [{"from_charge": 1, "to_charge": 0, "G₀W₀'s_level_with_the_atoms_held_eV": 0.96, "r²SCAN's_relaxation_energy_eV": 0.13, "further_fall_to_the_orientation_as_found_eV": 0.07, "note": "That relaxation is to the final state as relaxed again from its copy nearest the initial structure. The further fall is probably an artefact of this supercell and its k-point. It enters the level as a relaxation does, since the larger supercell's change counts from the orientation as found.", "change_in_a_larger_supercell_eV": -0.15}]}, "(0/−1)": {"r²SCAN's_level_as_percent_of_HSE06's_gap": 88, "G₀W₀'s_level_above_its_valence_band_eV": 1.14, "as_percent_of_its_gap": 88, "steps": [{"from_charge": -1, "to_charge": 0, "G₀W₀'s_level_with_the_atoms_held_eV": 0.75, "r²SCAN's_relaxation_energy_eV": 0.33, "change_in_a_larger_supercell_eV": 0.06}]}}}}, "HSE06": {"method": {"name": "HSE06 supercell at one k-point, with the atoms relaxed from where r²SCAN left them after a search in PBEsol, and corrected for its size, with r²SCAN's changes of energy in a larger supercell of 128 atoms at four k-points", "program": "Our DFT code, after the semilocal runs in VASP 6.6.1, with our own scripts for the search, the relaxations and the size correction", "known_error": "As it's run here, against 18 measured levels of s and p elements on a site (13 in Si or Ge), this method was 0.08 eV off on average, or 9% of the gap (36% at worst), and mostly too high, where guessing mid-gap is 32% off. That passed our mark. The tests of the method as it's run here weren't blind: the calculation, and our rules for which values count, were refined after results on those cases had been seen, though nothing was fitted to them."}, "values": {"host_band_gap_eV": 1.14, "stable_charges": [1, 0, -1], "transition_levels": [{"charges": "+1/0", "above_valence_band_eV": 0.46, "below_conduction_band_eV": 0.68}, {"charges": "0/-1", "above_valence_band_eV": 0.92, "below_conduction_band_eV": 0.22}], "capture_of_a_carrier": {"check_of_the_relaxation_energy": {"method": "r²SCAN in VASP, on its own structures, corrected for each cell's size", "in_the_first_supercell_at_one_k_point_eV": 0.13, "in_128_atoms_with_four_k_points_eV": 0.12, "note": "With those four the defect's level is a partly filled band, which can hide a real Jahn–Teller distortion, so that cell's value may itself be too low."}, "charge_before": 1, "captures": "electron", "zero_phonon_line_eV": 0.68, "relaxation_energy_eV": 0.13, "mean_phonon_energy_meV": 40, "huang_rhys_factor": 3.2, "classical_barrier_to_nonradiative_capture_eV": 0.6, "emission_peak_if_radiative_eV": 0.55, "emission_width_at_300_K_eV": 0.21}}}, "DD-RSH-CAM": {"method": {"name": "DD-RSH-CAM supercell at one k-point, with the atoms relaxed from where r²SCAN left them after a search in PBEsol, and corrected for its size, with r²SCAN's changes of energy in a larger supercell of 128 atoms at four k-points", "program": "Our DFT code, after the semilocal runs in VASP 6.6.1, with our own scripts for the search, the relaxations and the size correction", "known_error": "As it's run here, against 16 measured levels of s and p elements on a site (13 in Si or Ge), this method was 0.10 eV off on average, or 10% of the gap (42% at worst), and mostly too high, where guessing mid-gap is 31% off. That passed our mark. It gave no value for 2 more. The tests of the method as it's run here weren't blind: the calculation, and our rules for which values count, were refined after results on those cases had been seen, though nothing was fitted to them."}, "values": {"host_band_gap_eV": 1.09, "stable_charges": [1, 0, -1], "transition_levels": [{"charges": "+1/0", "above_valence_band_eV": 0.48, "below_conduction_band_eV": 0.6}, {"charges": "0/-1", "above_valence_band_eV": 0.81, "below_conduction_band_eV": 0.27}], "capture_of_a_carrier": {"check_of_the_relaxation_energy": {"method": "r²SCAN in VASP, on its own structures, corrected for each cell's size", "in_the_first_supercell_at_one_k_point_eV": 0.13, "in_128_atoms_with_four_k_points_eV": 0.12, "note": "With those four the defect's level is a partly filled band, which can hide a real Jahn–Teller distortion, so that cell's value may itself be too low."}, "charge_before": 1, "captures": "electron", "zero_phonon_line_eV": 0.6, "relaxation_energy_eV": 0.11, "mean_phonon_energy_meV": 39, "huang_rhys_factor": 2.8, "classical_barrier_to_nonradiative_capture_eV": 0.56, "emission_peak_if_radiative_eV": 0.49, "emission_width_at_300_K_eV": 0.19}}}}, "formation_energy_from_the_elements_in_mid_gap": {"about": "The guest comes from its element at 0 K, and any atom that it replaces returns to its own, so no compound limits their chemical potentials. The Fermi level is in the middle of HSE06's gap, and each method has its own lowest charge there. The elements have r²SCAN's structures and magnetic orders in each method, but for weak moments and moves worth under 0.05 eV, and any change that r²SCAN found in a larger supercell is added in each. Unless it's noted otherwise, the r²SCAN and rev-vdW-DF2 values are VASP's, shifted by our DFT code's difference from it on single points in r²SCAN. The HSE06 value comes from the same code and supercells as its levels, with no dispersion forces. The rev-vdW-DF2 value comes from single points in VASP on r²SCAN's structures and spins, at each charge within 0.5 eV of the lowest in r²SCAN. HSE06's and rev-vdW-DF2's formation energies haven't been checked against measurements. The charge in mid-gap is 0 in r²SCAN, 0 in HSE06, +1 in rev-vdW-DF2.", "r²SCAN": {"program": "VASP, shifted towards our DFT code", "charge": 0, "energy_eV": -0.17}, "HSE06": {"program": "our DFT code", "charge": 0, "energy_eV": 0.19, "by_charge_with_fermi_level_at_valence_band_top_eV": {"+1": -0.27, "0": 0.19, "−1": 1.11}}, "rev-vdW-DF2": {"program": "VASP, shifted towards our DFT code", "charge": 1, "energy_eV": -0.21}, "agreement": {"on_the_sign": "they disagree", "spread_eV": 0.4, "spread_as_percent_of_the_mean_size": 211}}, "explaining_quantities": {"about": "These are for the first supercell, and the charges that came out stable, except those whose energy is only an estimate. Each functional relaxes from the last one's structure, and stops once it's predicted to gain under 8 meV more (16 in r²SCAN, after its first step), so distances may be a few hundredths of an Å off its own minimum, or still the last one's. One k-point can split bonds that should be equal, by as much as 6% for a soft centre in a narrow gap, and so a splitting of that size doesn't show a real distortion. A guest's move off its site may be false too. Orbitals are Kohn–Sham ones at the supercell's one k-point, which misses the band edges, and count from that functional's own valence-band top with no correction for the cell's charge, so they aren't transition levels. The nearest atoms needn't all be bonded.", "host_band_edges_on_r²SCAN's_structure_with_the_mean_potentials_aligned": {"r²SCAN": {"valence_band_top_eV": 0.0, "conduction_band_bottom_eV": 0.79}, "HSE06": {"valence_band_top_eV": -0.26, "conduction_band_bottom_eV": 0.88}}, "host_static_permittivity_in_r²SCAN_principal_values": [11.7, 11.7, 11.7], "r²SCAN": {"moments_and_shares": "within VASP's atomic spheres", "nearest_atoms_of_the_replaced_atom_Å": {"Si": [2.35, 2.35, 2.36, 2.36]}, "by_charge": {"+1": {"no_atom_moved_in_this_functional": true, "nearest_atoms_Å": {"Si": [1.68, 2.84, 2.89, 2.97]}, "largest_move_of_a_host_atom_Å": 0.24, "the_cell's_moment_μB": 0, "highest_filled_orbital": {"eV": -0.33, "percent_on_the_guest": 1}, "lowest_empty_orbital": {"eV": 0.74, "percent_on_the_guest": 5}}, "0": {"nearest_atoms_Å": {"Si": [1.65, 2.76, 2.99, 3.01]}, "largest_move_of_a_host_atom_Å": 0.18, "the_cell's_moment_μB": 1, "moment_on_the_guest_μB": 0.02, "highest_filled_orbital": {"eV": -0.01, "percent_on_the_guest": 4}, "lowest_empty_orbital": {"eV": 1.01, "percent_on_the_guest": 1}}, "-1": {"nearest_atoms_Å": {"Si": [1.7, 2.49, 2.93, 2.93]}, "guest_off_its_site_Å": 1.21, "largest_move_of_a_host_atom_Å": 0.42, "the_cell's_moment_μB": 0, "highest_filled_orbital": {"eV": 0.24, "percent_on_the_guest": 2}, "lowest_empty_orbital": {"eV": 0.85, "percent_on_the_guest": 2}}}}, "HSE06": {"moments_and_shares": "Hirshfeld's and Voronoi's, in our DFT code", "nearest_atoms_of_the_replaced_atom_Å": {"Si": [2.35, 2.35, 2.36, 2.36]}, "by_charge": {"+1": {"nearest_atoms_Å": {"Si": [1.65, 2.93, 2.94, 2.99]}, "largest_move_of_a_host_atom_Å": 0.26, "the_cell's_moment_μB": 0, "highest_filled_orbital": {"eV": -0.37, "percent_on_the_guest": 7}, "lowest_empty_orbital": {"eV": 1.17, "percent_on_the_guest": 4}}, "0": {"nearest_atoms_Å": {"Si": [1.64, 2.73, 2.95, 2.95]}, "largest_move_of_a_host_atom_Å": 0.17, "the_cell's_moment_μB": 1, "moment_on_the_guest_μB": 0.03, "highest_filled_orbital": {"eV": -0.04, "percent_on_the_guest": 4}, "lowest_empty_orbital": {"eV": 1.33, "percent_on_the_guest": 3}}, "-1": {"nearest_atoms_Å": {"Si": [1.65, 2.54, 2.95, 2.95]}, "guest_off_its_site_Å": 1.22, "largest_move_of_a_host_atom_Å": 0.35, "the_cell's_moment_μB": 0, "highest_filled_orbital": {"eV": 0.29, "percent_on_the_guest": 3}, "lowest_empty_orbital": {"eV": 1.2, "percent_on_the_guest": 3}}}}, "DD-RSH-CAM": {"moments_and_shares": "Hirshfeld's and Voronoi's, in our DFT code", "nearest_atoms_of_the_replaced_atom_Å": {"Si": [2.35, 2.35, 2.36, 2.36]}, "by_charge": {"+1": {"nearest_atoms_Å": {"Si": [1.61, 2.93, 2.93, 3.0]}, "guest_off_its_site_Å": 0.86, "largest_move_of_a_host_atom_Å": 0.25, "the_cell's_moment_μB": 0, "highest_filled_orbital": {"eV": -0.38, "percent_on_the_guest": 0}, "lowest_empty_orbital": {"eV": 1.15, "percent_on_the_guest": 4}}, "0": {"nearest_atoms_Å": {"Si": [1.62, 2.71, 2.91, 2.91]}, "largest_move_of_a_host_atom_Å": 0.16, "the_cell's_moment_μB": 1, "moment_on_the_guest_μB": 0.03, "highest_filled_orbital": {"eV": -0.03, "percent_on_the_guest": 4}, "lowest_empty_orbital": {"eV": 1.19, "percent_on_the_guest": 4}}, "-1": {"nearest_atoms_Å": {"Si": [1.61, 2.54, 2.94, 2.95]}, "guest_off_its_site_Å": 1.23, "largest_move_of_a_host_atom_Å": 0.37, "the_cell's_moment_μB": 0, "highest_filled_orbital": {"eV": 0.22, "percent_on_the_guest": 3}, "lowest_empty_orbital": {"eV": 1.16, "percent_on_the_guest": 3}}}}}, "structure": {"host": {"relaxed_in": "r²SCAN", "relaxed_by": "our DFT code", "origin_choice": 2, "cell": {"a": 5.444}, "sites": [["Si", "8a", 0.125, 0.125, 0.125]], "starting_structure": "a measured one from the Crystallography Open Database"}, "defect_in_r²SCAN": {"supercell_vectors_Å": [[8.167, -8.167, 0.0], [8.167, 0.0, 8.167], [0.0, -8.167, 8.167]], "the_16_nearest_atoms_from_the_guest_by_charge_Å": {"+1": [["Si", 0.99, 0.95, -0.97], ["Si", -1.88, 0.92, 1.92], ["Si", 0.97, -1.93, 1.92], ["Si", -1.95, -1.99, -1.02], ["Si", -0.44, 2.26, -2.28], ["Si", 2.3, 2.25, 0.47], ["Si", 2.29, -0.49, -2.27], ["Si", -3.14, 2.22, 0.44], ["Si", -0.42, 2.23, 3.17], ["Si", -3.16, -0.45, -2.27], ["Si", 2.28, -0.46, 3.17], ["Si", 2.27, -3.19, 0.44], ["Si", -0.4, -3.2, -2.26], ["Si", -1.79, 3.6, -0.91], ["Si", 0.92, 3.61, 1.81], ["Si", -1.78, 0.88, -3.64]], "0": [["Si", 1.0, -1.02, 0.81], ["Si", -1.9, 1.87, 0.7], ["Si", 0.99, 1.89, -2.1], ["Si", -1.92, -1.0, -2.09], ["Si", 2.32, 0.42, 2.1], ["Si", -0.44, -2.33, 2.1], ["Si", 2.27, -2.29, -0.67], ["Si", -0.45, 3.14, 2.03], ["Si", -3.17, 0.43, 2.03], ["Si", 2.28, 3.15, -0.64], ["Si", 0.9, 1.78, 3.4], ["Si", -1.81, -0.92, 3.4], ["Si", -3.17, -2.3, -0.64], ["Si", 2.26, 0.43, -3.38], ["Si", -0.45, -2.28, -3.37], ["Si", 3.64, 1.78, 0.7]], "-1": [["Si", 1.14, -1.16, 0.46], ["Si", -1.77, 1.72, 0.34], ["Si", -1.35, -0.81, -2.47], ["Si", 0.81, 1.32, -2.49], ["Si", 2.54, 0.26, 1.67], ["Si", -0.28, -2.56, 1.67], ["Si", -0.26, 2.99, 1.58], ["Si", -3.03, 0.23, 1.6], ["Si", 1.09, 1.61, 2.94], ["Si", -1.64, -1.12, 2.95], ["Si", 2.38, -2.4, -1.13], ["Si", 2.32, 2.83, -1.26], ["Si", -2.86, -2.35, -1.26], ["Si", 3.77, 1.6, 0.17], ["Si", -1.63, -3.79, 0.17], ["Si", -0.27, 0.24, 4.3]]}}}, "notes": {"on all the methods": ["Charges from +3 to −3 were calculated, in a supercell of 54 atoms whose images lie 11.5 Å apart. There, at one mean-value k-point, away from Γ, VASP relaxed 82 defect structures with PBEsol, and then, with r²SCAN, the best at each charge that the defect held. A relaxation stops, often at its first step in the second functional, once it is predicted to gain under 4 meV more in the first or 8 meV in the second (16 after its first step), and that gain is counted. One that runs out of steps may have up to 50 meV left. The size correction (after Kumagai and Oba) uses a static permittivity of 11.7. Of the structures in PBEsol, 48 began from random distortions, at charges of +1, 0, −1 and −2. Where PBEsol left other forms near the best there, the lowest few were relaxed in r²SCAN too. Last, three in PBEsol began from the best structure of a nearby charge. That stage, with its finds carried to nearby charges, lowered the first supercell's own state by 0.07 eV at 0. Since the first supercell's size can decide between close structures, five more of them, at charges of 0 and −1, were relaxed in r²SCAN in a larger one too. No clearly lower state came of that.", "Only the nearest neighbours are listed, so longer bonds may be left out.", "Every value leaves out spin–orbit coupling, which in r²SCAN narrows the host's gap by 0.02 eV (2%).", "The host was relaxed with its symmetry kept. On a coarser k-mesh that both codes took, VASP's gap with the supercell's PAW files differs from our DFT code's in HSE06 by +0.010 eV (+0.9%), and in DD-RSH-CAM by +0.034 eV (+3.1%).", "DD-RSH-CAM's share of exact exchange comes from the electronic permittivity in r²SCAN, and wasn't made self-consistent. Fitted to the screening in the random-phase approximation on r²SCAN's bands, its inverse range is 1.23 Å⁻¹.", "The search can still miss a lower structure. In 91 settled defects of a random sample, twelve further random starting structures at each charge that they held lowered the least energy at some Fermi level by over 0.1 eV in 11, in r²SCAN's first supercell. The median of those falls was 0.4 eV (17% of the gap), and the largest 1.9 eV. Counting unstable charges too, 27 of 424 states fell by over 0.1 eV. This record's values include no such further random structures.", "At a charge of 0, the stage with random starts replaced the search's earlier state, for a gain of under 0.5 eV. That earlier state may not have gone on to any larger supercell or hybrid, where it could be the lower. ", "To scale any error here, 0.1 eV is 8.8% of this crystal's gap in HSE06. The tests and other runs of ours that the methods' notes cite mostly used earlier builds of the programs."], "on r²SCAN": ["Aligned by the mean electrostatic potential, HSE06's valence-band top lies 0.26 eV below r²SCAN's, and its conduction-band bottom 0.09 eV above r²SCAN's, whose gap is 0.79 eV with the supercell's settings. Unless it is said below, a deep level stays put while those edges move, so its depth changes by that edge's shift.", "With r²SCAN, VASP also relaxed the states that are stable or nearly so in a larger supercell, of 128 atoms whose images lie 15.4 Å apart, and corrected them likewise. That changed their energies by +0.43 eV at +1, +0.27 eV at 0, +0.33 eV at −1 and +0.46 eV at −2. In that cell they and the perfect crystal were last relaxed with four k-points in place of one, which by itself changed their energies by up to 0.21 eV. The results include those changes, while the structures and the relaxation that follows a capture are the first cell's. Any other charge takes the change of the nearest one that was repeated. Counting from the valence-band top, the first cell alone gave (+1/0) at 0.64 eV; (0/−1) at 0.95 eV. A still larger cell might move (+1/0) and the formation energy by up to as much again, either way.", "At a charge of +1, it has 1 Si at 1.68 Å, where Si had 4 Si at 2.36 Å (of which 3 Si are now 2.84 to 2.97 Å away), and lies 0.8 Å off the site. At a charge of 0, with one unpaired electron and 76% of the atoms' spin on three Si, it has 1 Si at 1.65 Å, where Si had 4 Si at 2.36 Å (of which 3 Si are now 2.76 to 3.01 Å away), and lies 0.9 Å off the site. At a charge of −1, it has 2 Si at 1.70 to 2.49 Å, where Si had 4 Si at 2.36 Å (of which 2 Si are now 2.93 Å away), and lies 1.2 Å off the site.", "At a charge of +1 the defect can capture an electron from the conduction-band bottom, which frees 0.66 eV. The atoms then move, by 1.5 amu^½ Å in mass-weighted distance, and give 0.13 eV to phonons, so the emission peaks at 0.53 eV. By the forces that set off that motion, the phonons' mean energy is 46 meV, and so the Huang–Rhys factor is 2.7. That makes the band 0.18 eV wide at half its height in the cold, and 0.21 eV at 300 K. The two states' parabolas cross 0.56 eV up, which is the classical barrier to capture without light. Any error in HSE06's gap passes into these energies. The two charges' structures weren't found in matching places and orientations, and copies that are alike in the crystal can differ in energy in this supercell at its one k-point. So the final state was relaxed again from its copy nearest the initial structure, and ended 0.07 eV higher. The forces lead towards that copy, so the relaxation and distance above are to it. Stiff modes rule the phonons' mean energy, so the Huang–Rhys factor is a lower bound. In our tests of an earlier version of this method in GaN, emission peaks were 0.15 to 0.9 eV too low, or 4 to 26% of its gap.", "F₂ is taken as no richer than at 1000 K and 1 bar, and all else is at 0 K.", "The size correction reaches 1.7 eV in the first supercell, so the energy at a charge of −3 is less sure.", "The chemical potentials rest on energies at 0 K in r²SCAN, by our DFT code, of the elements, the host and any competing phases, each relaxed within its symmetry and searched for lower magnetic states in small cells. Those phases were picked from lists of known and predicted crystals by earlier calculations and learned potentials' estimates, so one may have been missed. Unmeasured cells that seem to be only the host with a little of the guest weren't counted.", "The potentials depend on a compound that is made of molecules, and is counted as a solid at 0 K. If it's a gas in a real growth, the defect's cost could differ by an eV or more."], "on HSE06": ["Our DFT code then relaxed the perfect cell and six of the defect's structures in HSE06, on the same lattice. The perfect cell's atoms hardly moved. The valence-band top is the perfect cell's highest level, moved by HSE06's step from its k-point to the true top, and the gap of 1.1 eV is HSE06's by our DFT code.", "At each structure's end our DFT code searched for a lower electronic state, with the net spin free. The atoms were held in that search, so it can miss a state that is lower only once they have moved. For the states that count it found none more than 0.03 eV lower.", "With r²SCAN, VASP also relaxed the states that are stable or nearly so in a larger supercell, of 128 atoms whose images lie 15.4 Å apart, and corrected them likewise. That changed their energies by +0.43 eV at +1, +0.27 eV at 0, +0.33 eV at −1 and +0.46 eV at −2. In that cell they and the perfect crystal were last relaxed with four k-points in place of one, which by itself changed their energies by up to 0.21 eV. HSE06 wasn't run in that cell, and its energies at those charges are given the same changes. A still larger cell might move a level by up to as much again, either way. Any other charge takes the change of the nearest one that was repeated.", "As the Fermi level rises through the gap, the defect's charge goes from +1 to 0, then −1. (+1/0) lies 0.46 eV above the valence-band top and 0.68 eV below the conduction-band bottom. (0/−1) lies 0.92 eV above the valence-band top and 0.22 eV below the conduction-band bottom.", "Counting from the valence-band top, the study from r²SCAN's energies, in the same gap, has (+1/0) at 0.48 eV; (0/−1) at 1.01 eV.", "At a charge of +1, it has 1 Si at 1.65 Å, where Si had 4 Si at 2.36 Å (of which 3 Si are now 2.93 to 2.99 Å away), and lies 0.9 Å off the site. At a charge of 0, with one unpaired electron and 67% of the atoms' spin on three Si, it has 1 Si at 1.64 Å, where Si had 4 Si at 2.36 Å (of which 3 Si are now 2.73 to 2.95 Å away), and lies 0.9 Å off the site. At a charge of −1, it has 2 Si at 1.65 to 2.54 Å, where Si had 4 Si at 2.36 Å (of which 2 Si are now 2.95 Å away), and lies 1.2 Å off the site.", "The defect's own relaxation in HSE06 gained 0.02 eV at +1, 0.03 eV at 0, 0.04 eV at −1, 0.01 eV at −2 and 0.03 eV at −3.", "At a charge of +1 the defect can capture an electron from the conduction-band bottom, which frees 0.68 eV. The atoms then move, by 1.6 amu^½ Å in mass-weighted distance, and give 0.13 eV to phonons, so the emission peaks at 0.55 eV. By the forces that set off that motion, the phonons' mean energy is 40 meV, and so the Huang–Rhys factor is 3.2. That makes the band 0.17 eV wide at half its height in the cold, and 0.21 eV at 300 K. The two states' parabolas cross 0.60 eV up, which is the classical barrier to capture without light. Any error in HSE06's gap passes into these energies. The two charges' structures weren't found in matching places and orientations, and copies that are alike in the crystal can differ in energy in this supercell at its one k-point. So the final state was relaxed again from its copy nearest the initial structure, and ended 0.08 eV higher. The forces lead towards that copy, so the relaxation and distance above are to it. Stiff modes rule the phonons' mean energy, so the Huang–Rhys factor is a lower bound. This hybrid's light, as it's calculated here, wasn't checked against measurement."], "on DD-RSH-CAM": ["Our DFT code then relaxed the perfect cell and six of the defect's structures in DD-RSH-CAM, on the same lattice. The perfect cell's atoms hardly moved. The valence-band top is the perfect cell's highest level, moved by DD-RSH-CAM's step from its k-point to the true top, and the gap of 1.1 eV is DD-RSH-CAM's by our DFT code. DD-RSH-CAM's share of exact exchange falls from 100% at short range to 8% at long range, which is the inverse of the crystal's electronic permittivity, and is half way between at 0.4 Å.", "At each structure's end our DFT code searched for a lower electronic state, with the net spin free. The atoms were held in that search, so it can miss a state that is lower only once they have moved. For the states that count it found none more than 0.03 eV lower.", "With r²SCAN, VASP also relaxed the states that are stable or nearly so in a larger supercell, of 128 atoms whose images lie 15.4 Å apart, and corrected them likewise. That changed their energies by +0.43 eV at +1, +0.27 eV at 0, +0.33 eV at −1 and +0.46 eV at −2. In that cell they and the perfect crystal were last relaxed with four k-points in place of one, which by itself changed their energies by up to 0.21 eV. DD-RSH-CAM wasn't run in that cell, and its energies at those charges are given the same changes. A still larger cell might move a level by up to as much again, either way. Any other charge takes the change of the nearest one that was repeated.", "As the Fermi level rises through the gap, the defect's charge goes from +1 to 0, then −1. (+1/0) lies 0.48 eV above the valence-band top and 0.60 eV below the conduction-band bottom. (0/−1) lies 0.81 eV above the valence-band top and 0.27 eV below the conduction-band bottom.", "Counting from the valence-band top, the study from r²SCAN's energies, in HSE06's gap of 1.1 eV, has (+1/0) at 0.48 eV; (0/−1) at 1.01 eV. That puts (+1/0) 0.66 eV and (0/−1) 0.13 eV below HSE06's conduction-band bottom.", "At a charge of +1, it has 1 Si at 1.61 Å, where Si had 4 Si at 2.36 Å (of which 3 Si are now 2.93 to 3.00 Å away), and lies 0.9 Å off the site. At a charge of 0, with one unpaired electron and 65% of the atoms' spin on three Si, it has 1 Si at 1.62 Å, where Si had 4 Si at 2.36 Å (of which 3 Si are now 2.71 to 2.91 Å away), and lies 0.9 Å off the site. At a charge of −1, it has 2 Si at 1.61 to 2.54 Å, where Si had 4 Si at 2.36 Å (of which 2 Si are now 2.94 Å away), and lies 1.2 Å off the site.", "The defect's own relaxation in DD-RSH-CAM gained 0.06 eV at +1, 0.06 eV at 0, 0.08 eV at −1, 0.05 eV at −2 and 0.07 eV at −3.", "At a charge of +1 the defect can capture an electron from the conduction-band bottom, which frees 0.60 eV. The atoms then move, by 1.7 amu^½ Å in mass-weighted distance, and give 0.11 eV to phonons, so the emission peaks at 0.49 eV. By the forces that set off that motion, the phonons' mean energy is 39 meV, and so the Huang–Rhys factor is 2.8. That makes the band 0.15 eV wide at half its height in the cold, and 0.19 eV at 300 K. The two states' parabolas cross 0.56 eV up, which is the classical barrier to capture without light. Any error in DD-RSH-CAM's gap passes into these energies. The two charges' structures weren't found in matching places and orientations, and copies that are alike in the crystal can differ in energy in this supercell at its one k-point. So the final state was relaxed again from its copy nearest the initial structure, and ended 0.07 eV higher. The forces lead towards that copy, so the relaxation and distance above are to it. Stiff modes rule the phonons' mean energy, so the Huang–Rhys factor is a lower bound. This hybrid's light, as it's calculated here, wasn't checked against measurement."]}, "run_times": ["HSE06 single point, with a search for lower states, in our DFT code (54 atoms): 12 s on one H100.", "HSE06 relaxation, with a search for lower states, in our DFT code (54 atoms): 12 s on one H100.", "HSE06 band edges of the host in our DFT code (2 atoms): 6 s on 16 vCPUs (AMD EPYC).", "HSE06 relaxation, with a search for lower states, in our DFT code, 6 runs (54 atoms): 13 to 39 s each on one H200.", "DD-RSH-CAM single point, with a search for lower states, in our DFT code (54 atoms): 25 s on one H100.", "DD-RSH-CAM relaxation, with a search for lower states, in our DFT code, 6 runs (54 atoms): 16 to 32 s each on one H200.", "DD-RSH-CAM band edges of the host in our DFT code (2 atoms): 8 s on 16 vCPUs (AMD EPYC).", "DD-RSH-CAM relaxation, with a search for lower states, in our DFT code (54 atoms): 57 s on one H100.", "HSE06 single point, with a search for lower states, in our DFT code (54 atoms): 19 s on one H200.", "HSE06 relaxation, with a search for lower states, in our DFT code (54 atoms): 420 s on 8 vCPUs (AMD EPYC).", "DD-RSH-CAM single point, with a search for lower states, in our DFT code (54 atoms): 20 s on one H200.", "DD-RSH-CAM relaxation, with a search for lower states, in our DFT code (54 atoms): 553 s on 8 vCPUs (Intel Xeon).", "HSE06 single point of a reference in our DFT code, 2 runs (2 atoms): 5 to 11 s each on 8 vCPUs (AMD EPYC).", "r²SCAN single point, with a search for lower states, in our DFT code, 4 runs (54 atoms): 49 to 119 s each on 8 vCPUs (AMD EPYC, Intel Xeon).", "r²SCAN single point of a reference in our DFT code, 2 runs (2 atoms): 2 to 5 s each on 8 vCPUs (AMD EPYC).", "G₀W₀ of the host in our DFT code (2 atoms): 4 s on 32 vCPUs (AMD EPYC).", "G₀W₀ of a doped supercell in our DFT code, 2 runs (54 atoms): 58 to 66 s each on 16 vCPUs (AMD EPYC)."]}